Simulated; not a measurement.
{"formula": "GdSiI", "space_group": "P-3m1", "property": "magnetic ground state among collinear orders", "method": {"name": "r²SCAN+rVV10", "program": "dft", "known_error": "On compounds whose moments are Gd's in our tests, it told rightly whether a magnet has a net moment or is an antiferromagnet in 74 of 88, and gave a net moment to 14 of the 68 antiferromagnets. Its competing phases and elements may have used any of our builds. Put on one zero, their energies agreed within 0.13 meV per atom in nine of ten, but about one magnetic run in fifty ended in another state."}, "notes": ["The moments are spins alone, and a site's is that within a sphere whose radius is about 0.4 of its atom's shortest bond.", "The values with spin–orbit coupling rest on a further run, with no atom moved and the spins started along c. All the others leave it out.", "Without a U, r²SCAN+rVV10 can turn an insulating oxide or halide with moments into a metal."], "caution": "Some of these results are doubtful; see the notes after them.", "values": {"magnetic_order": "antiferromagnetic", "kind_of_order_is_decided_in_this_method": true, "net_moment_μB_per_formula_unit": 0.0, "site_moments_μB": {"Gd": [7.07, -7.07]}, "with_spin_orbit": {"sizes_of_spin_moments_μB": {"Gd": 7.05}}, "without_it_on_the_same_k_points": {"sizes_of_spin_moments_μB": {"Gd": 7.07}}, "list_of_orders": [{"order": "the ground state's order (spins opposed in all of the Gd–Gd pairs at 3.81 Å, none at 4.11 Å, none at 7.12 Å and all at 7.58 Å)", "energy_meV_per_magnetic_atom": -15.2}, {"order": "spins opposed in all of the Gd–Gd pairs at 3.81 Å, none at 4.11 Å, none at 7.12 Å and none at 7.58 Å", "energy_meV_per_magnetic_atom": -15.2}, {"order": "spins opposed in all of the Gd–Gd pairs at 3.81 Å, 2/3 at 4.11 Å, 1/3 at 7.12 Å and none at 7.58 Å", "energy_meV_per_magnetic_atom": -10.1}, {"order": "spins opposed in none of the Gd–Gd pairs at 3.81 Å, 2/3 at 4.11 Å, 2/3 at 7.12 Å and none at 7.58 Å", "energy_meV_per_magnetic_atom": -7.2}, {"order": "parallel spins", "energy_meV_per_magnetic_atom": 0}]}, "structure": {"cell": {"a": 4.108, "c": 11.402}, "sites": [["Gd", "2c", 0, 0, 0.1675], ["Si", "2d", "1/3", "2/3", 0.0077], ["I", "2d", "1/3", "2/3", 0.6513]], "relaxed_in": "r²SCAN+rVV10", "starting_structure": "a calculated one, made by putting other elements into a structure from the Materials Project or the Crystallography Open Database and relaxing it with the learned potential PET-OMat"}, "ground_state": {"method": "r²SCAN+rVV10", "program": "dft", "energy_above_hull_meV_per_atom": 0}, "notes_on_the_results": {"notes": ["By their coarse meshes of k-points, the list's energies can be several meV off.", "Spins are opposed in all of the Gd–Gd pairs at 3.82 Å and in none at 4.11 Å. The spins form alternating (001) layers, 3.8 to 7.6 Å apart.", "This is the lowest state found from nine collinear starts. The list's distances and energies, per Gd, are from rougher runs with fewer k-points, on the structure relaxed from parallel spins. With the two compared states relaxed and with the full k-points, this state lies 18.2 meV per Gd below parallel spins. The list leaves out further states, from −7.2 up.", "r²SCAN+rVV10 can choose the wrong magnetic order in a metal."]}}